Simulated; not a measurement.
{"formula": "ScHf3S6", "space_group": "C2/m", "property": "orbital make-up of the electronic states", "method": {"name": "r²SCAN, with Löwdin's projections of the states", "program": "our DFT code", "known_error": "In our tests on 61 crystals, our DFT code and VASP agreed within 0.05 eV on a centre and 1 point on a share nine times in ten, but another choice of orbitals often changes a share by 10 to 60% of itself, and typically moves a centre by 0.1 eV, or by 0.3 for an early metal's d and 0.7 for a metal's p."}, "notes": ["Our DFT code projects the states on free atoms' orbitals, made orthogonal by Löwdin's method, and our own script averages over energy, so counts and shares are approximate.", "A shell's centre is the mean energy of the middle 80% of its filled states, over all its element's atoms, and its marks are the means around their 10% and 90% points. Its count includes its share of the bonds, so a formally empty shell has one too.", "Energies are from the Fermi level, and states are counted down to −17 eV. A shell may have gaps between its marks, so its centre is a mean and needn't be a level. Weight in a distant band can pull a mark far out, and the centre too.", "Densities of states are of both spins, and are converged to about 5%, except beside narrow peaks and in dips. Those at the Fermi level are averaged over about 0.1 eV, so beside a steep edge they take in its tail.", "The rest of the states lies in shells that aren't named, such as most elements' outer s, or in no orbital, as between the atoms. Most metals' empty p shells aren't projected on, so their neighbours' counts and shares take in part of that weight.", "The d shell of Sc is wide enough to take in part of the neighbours' states, so its weight in the filled states and at the Fermi level can be too high.", "These states are calculated without spin–orbit coupling, which would split Hf 5d."], "values": {"filled_shells": {"Sc 3d": {"electrons_per_atom": 1.8, "centre_eV": null, "lower_mark_eV": null, "upper_mark_eV": -0.3}, "Hf 5d": {"electrons_per_atom": 2.9, "centre_eV": null, "lower_mark_eV": null, "upper_mark_eV": -0.4}, "S 3p": {"electrons_per_atom": 4.6, "centre_eV": -4.71, "lower_mark_eV": -6.4, "upper_mark_eV": -3.2}}, "states_at_the_fermi_level_per_eV_per_atom": 0.47, "mean_states_per_eV_per_atom_in_ranges_from_the_fermi_level": {"−1.5 to 0 eV": 0.2, "−0.3 to 0 eV": 0.41, "0 to 0.3 eV": 0.46, "0 to 1.5 eV": 0.46}, "shares_at_the_fermi_level_percent": {"Hf 5d": 65, "Sc 3d": 15, "S 3p": 14, "the rest": 6}, "states_at_the_fermi_level_per_eV_per_atom_of_its_element": {"Sc 3d": 0.7, "Hf 5d": 1.0, "S 3p": 0.11}}, "structure": {"cell": {"a": 6.294, "b": 10.787, "c": 6.261, "beta": 109.59}, "sites": [["Sc", "2a", 0, 0, 0], ["Hf", "2d", 0, 0.5, 0.5], ["Hf", "4g", 0, 0.328, 0], ["S", "4i", 0.2533, 0, 0.7522], ["S", "8j", 0.2474, 0.3322, 0.7434]], "relaxed_in": "r²SCAN", "starting_structure": "a calculated one, made by putting other elements into a structure from the Materials Project or the Crystallography Open Database and relaxing it with the learned potential PET-OMat"}, "ground_state": {"method": "r²SCAN", "program": "our DFT code", "energy_above_hull_meV_per_atom": 16, "magnetic_order": "none"}, "notes_on_the_results": {"notes": ["Part of Sc 3d lies far down, among the s bands, which pull its lower mark down to −10.4 eV, and can pull its centre too, which comes out at −3.87 eV, so neither is given as a value.", "Part of Hf 5d lies far down, among the s bands, which pull its lower mark down to −12.1 eV, and can pull its centre too, which comes out at −4.73 eV, so neither is given as a value.", "Within 1.5 eV of the Fermi level the density of states, per eV and atom and averaged over about 0.1 eV, is highest (0.83) at +1.20 eV. Unaveraged, it is under 0.002, as in a gap or a very light band, from about −2.27 to −1.42 eV."]}, "run_times": {"this_property": ["Our DFT code, r²SCAN single point with density of states (10 atoms, 294 k-points, 1,859-point k-mesh for the density of states): 40 s on 16 vCPUs (AMD EPYC)."]}}